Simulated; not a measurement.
{"formula": "PbZrO3", "space_group": "Pba2", "property": "refractive index and optical absorption", "method": {"name": "r²SCAN by independent particles, moved to HSE06's gap, without excitons, local fields, phonons or spin–orbit coupling", "program": "dft", "known_error": "In our tests on 54 crystals with direct gaps over 1.2 eV, it missed the refractive index measured below the gap by 3% on average, while Abbe numbers were about a quarter too high, and absorption near the edge was often only half the measured."}, "notes": ["The onsets share the error of HSE06's gap. In our tests on 56 compounds of Tl, Pb or Bi, HSE06 without spin–orbit coupling missed the measured gap by 0.5 eV on average, and was usually too wide.", "Coordinates of k are in the reciprocal axes of the conventional cell.", "The remaining notes are on the crystal's structure and ground state.", "The gap in r²SCAN is typically 20 to 30% too narrow, by our tests.", "With spin–orbit coupling a gap in r²SCAN is usually too narrow, so it needn't be nearer the real one than the gap without."], "caution": "Some of these results are doubtful; see the notes after them.", "structure": {"cell": {"a": 5.948, "b": 11.8, "c": 4.185}, "sites": [["Pb", "4c", 0.1912, 0.1344, 0], ["Zr", "4c", 0.2386, 0.3781, 0.4515], ["O", "2a", 0, 0, 0.3893], ["O", "2b", 0, 0.5, 0.4171], ["O", "4c", 0.0307, 0.2394, 0.4129], ["O", "4c", 0.2162, 0.8655, 0.9325]], "relaxed_in": "r²SCAN", "starting_structure": "a calculated one from the Materials Project"}, "values": {"refractive_index_at_long_wavelengths": 2.29, "electronic_permittivity": 5.23, "refractive_index_at_589_nm": 2.36, "refractive_index_at_589_nm_by_polarisation": {"along a": 2.36, "along b": 2.38, "along c": 2.36}, "birefringence_at_long_wavelengths": 0.018, "birefringence_at_589_nm": 0.022, "abbe_number": 23, "onset_of_direct_absorption_at_1_per_μm_eV": 4.12, "onset_above_band_gap_eV": 0.02, "onset_of_direct_absorption_at_10_per_μm_eV": 4.77, "direct_absorption_at_589_nm_per_μm": 0, "efficiency_of_an_ideal_solar_cell_0.5_μm_thick_by_direct_absorption_percent": 0.0}, "measured": ["Measured on PbZrO3 (Pbam): electronic permittivity 4.8.", "Measured on PbZrO3 (Pbam): refractive index 2.2 (at 589 nm, greatest principal value).", "Measured on PbZrO3 (Pbam): refractive index 2.16 (at 589 nm, least principal value).", "Measured on PbZrO3 (Pbam): refractive index 2.18 (at 589 nm, middle principal value)."], "ground_state": {"method": "r²SCAN", "program": "dft", "energy_above_hull_meV_per_atom": 37, "magnetic_order": "none"}, "notes_on_the_results": {"notes": ["Every transition is moved up by 0.60 eV, which makes the least direct gap 4.10 eV, as in HSE06. That is also its band gap.", "The transition across r²SCAN's least direct gap, at the zone-boundary point k = (0.5, 0, 0), is allowed: its Kane energy 2|p|²/m is 3.40 eV, as a mean over polarisations (4.7 along a, 5.6 along b and 0.00 along c). Several states lie at each end, and the Kane energy is summed over those at one end.", "The polarisations' onsets lie close together: their spread, from where one reaches 1 per μm to where all do, is 0.05 eV.", "Up to 11 eV, the mean ε₂, smoothed, has a peak of 10 at 6.5 eV.", "Spin–orbit coupling, which is left out, narrows the least direct gap by 0.26 eV, and may move the onsets by as much.", "The remaining notes are on the crystal's structure and ground state.", "The crystal's relaxation began in space group Pba2 with 40 atoms in the primitive cell, and ended within 0.03 Å of a smaller cell in that group."]}, "run_times": {"this_property": ["HSE06 single point with band energies (20 atoms, 30 k-points, bands at 6 k-points): 38 s on 16 vCPUs (AMD EPYC).", "r²SCAN single point with independent-particle optics, 2 runs (20 atoms, 60 k-points): 44 s (1 k-point for the optics, 56 empty bands) and 13 min (83 empty bands) on 4 vCPUs (AMD EPYC).", "Together these used 64 vCPU-minutes."]}}